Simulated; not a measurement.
{"material": "R-3m Bi(0001) on Fm-3m Co(111)", "family": "joints between two conductors", "design": {"substrate": "Co Fm-3m", "film": "Bi", "fit": 1}, "method": "One abrupt interface between two stoichiometric slabs in vacuum, at 0 K, with the film strained to the substrate. Each crystal was relaxed beforehand in r²SCAN+rVV10 in VASP. The learned potential PET-MAD ranked its faces and endings, and with D3 chose the arrangement, and but for a ferromagnet set the film's thinning and inner displacements and each slab's far face, which DFT holds as they are. r²SCAN+rVV10 in our DFT code (PAW, 480 eV, dipole correction) relaxed up to 6 Å on each side of the interface, and the same atoms of each slab alone, for up to three pairs of endings. The values are those of the pair with the highest work of separation less what its two cuts cost in the potential.", "check_against_measurements": {"summary": "The works were compared with published values for 30 pairs. The 6 pairs of solid elements, whose values rest on estimated surface energies, were 0.27 J/m² off (root mean square), but the 24 of a metal on a carbide, nitride or boride, mostly measured as liquid drops and then raised by 28% (the median by which the solid metals' calculated surface energies exceed their liquids' measured surface tensions), were 1.3 J/m² too high on average, and their differences hardly beat predicting none (1.15 against 1.26 J/m²). The work functions of 41 faces, nearly all of elements, were 0.31 eV off, and 0.11 eV too low on average. Works between other compounds, and the distance, are unchecked. About a fifth of the library was added after this comparison: most of its magnets, ordered alloys and semimetals, every crystal of over 24 atoms, and those with Pr, Nd or a noble gas.", "properties": {"work of separation": {"bar": "missed, with an error in a change of 1.18 J/m², against a bar of 0.45 and 1.44 for predicting no change", "least_change_taken_as_resolved": "1.45 J/m²"}, "contact potential": {"bar": "missed, with an error in a change of 0.41 eV, against a bar of 0.30 and 0.82 for predicting no change", "least_change_taken_as_resolved": "0.45 eV"}}}, "warnings": ["Nothing tests whether the two crystals would react, or whether this interface could be grown. Other faces, endings or oxygen contents can give very different values."], "substrate": {"formula": "Co", "space_group": "Fm-3m", "lattice_lengths_A": [3.502, 3.502, 3.502], "face": "(111)", "cells_in_the_ending": 1, "outer_planes_before_relaxing": "Co, Co at 2.0 Å", "bare_work_function_eV": 5.17}, "film": {"formula": "Bi", "space_group": "R-3m", "lattice_lengths_A": [4.524, 4.524, 12.052], "face": "(0001)", "cells_in_the_ending": 1, "outer_planes_before_relaxing": "Bi, Bi at 1.6 Å", "bare_work_function_eV": 3.96}, "fit": "4 cells of Bi(0001) on 13 of Co(111), with [11-20] along [3-41], in 69.0 Å² and 102 atoms; the film is strained by −1.3% and −1.3% in the plane and +2.1% along its normal", "values": {"work_of_separation_J_per_m2": 1.38, "shortest_distance_across_A": 2.62, "contact_potential_eV": -1.21}, "standard_errors": {}, "definitions": {"work_of_separation_J_per_m2": "The energy to part the interface into two relaxed slabs, with the film still strained.", "shortest_distance_across_A": "The shortest distance between an atom of the substrate and one of the film.", "contact_potential_eV": "The film's work function less the substrate's, on the bare faces that join."}, "search": ["the learned potential PET-MAD, with D3's dispersion, relaxed 32 placings, and has a work of separation of 1.76 J/m² for this one", "Bi ends, before relaxing and in one cell of its face, in Bi, Bi at 1.6 Å", "the potential has no spin, and was given Ni in place of Co", "in the search, ferromagnetic Co kept its bulk's structure throughout"], "other_endings": [], "bonding": "shortest distance across 2.62 Å (Bi–Co, the film's atom first); contacts within 1.17 times their covalent radii and 0.7 Å of both atoms' shortest: Bi–Co 17.4 per nm² at 2.62–2.97 Å", "structure": {"cell_A": [[-2.476, 8.579, 0.0], [-6.191, -6.434, 0.0], [0.0, 0.0, 35.84]], "symbols": "Co Co Co Co Co Co Co Co Co Co Co Co Co Co Co Co Co Co Co Co Co Co Co Co Co Co Co Co Co Co Co Co Co Co Co Co Co Co Co Co Co Co Co Co Co Co Co Co Co Co Co Co Co Co Co Co Co Co Co Co Co Co Co Co Co Co Co Co Co Co Co Co Co Co Co Co Co Co Bi Bi Bi Bi Bi Bi Bi Bi Bi Bi Bi Bi Bi Bi Bi Bi Bi Bi Bi Bi Bi Bi Bi Bi", "substrate_atoms": 78, "positions_from_the_learned_potential_A": [[-3.71, -3.57, 6.78], [-4.95, -2.86, 8.81], [-4.95, -4.29, 10.83], [-3.71, -3.57, 12.85], [-4.95, -2.86, 14.87], [-4.95, -4.29, 16.9], [-4.95, -1.43, 6.78], [-6.19, -0.71, 8.81], [-6.19, -2.14, 10.83], [-4.95, -1.43, 12.85], [-6.19, -0.71, 14.87], [-6.19, -2.14, 16.9], [-6.19, 0.71, 6.78], [-7.43, 1.43, 8.81], [-7.43, 0.0, 10.83], [-6.19, 0.71, 12.85], [-7.43, 1.43, 14.87], [-7.43, 0.0, 16.9], [-2.48, -1.43, 6.78], [-3.71, -0.71, 8.81], [-3.71, -2.14, 10.83], [-2.48, -1.43, 12.85], [-3.71, -0.71, 14.87], [-3.71, -2.14, 16.9], [-3.71, 0.71, 6.78], [-4.95, 1.43, 8.81], [-4.95, -0.0, 10.83], [-3.71, 0.71, 12.85], [-4.95, 1.43, 14.87], [-4.95, -0.0, 16.9], [-4.95, 2.86, 6.78], [-6.19, 3.57, 8.81], [-6.19, 2.14, 10.83], [-4.95, 2.86, 12.85], [-6.19, 3.57, 14.87], [-6.19, 2.14, 16.9], [-1.24, 0.71, 6.78], [-2.48, 1.43, 8.81], [-2.48, -0.0, 10.83], [-1.24, 0.71, 12.85], [-2.48, 1.43, 14.87], [-2.48, -0.0, 16.9], [-2.48, 2.86, 6.78], [-3.71, 3.57, 8.81], [-3.71, 2.14, 10.83], [-2.48, 2.86, 12.85], [-3.71, 3.57, 14.87], [-3.71, 2.14, 16.9], [-3.71, 5.0, 6.78], [-4.95, 5.72, 8.81], [-4.95, 4.29, 10.83], [-3.71, 5.0, 12.85], [-4.95, 5.72, 14.87], [-4.95, 4.29, 16.9], [-7.43, 2.86, 6.78], [-6.19, -5.0, 8.81], [0.0, 0.0, 10.83], [-7.43, 2.86, 12.85], [-6.19, -5.0, 14.87], [0.0, 0.0, 16.9], [-6.19, -3.57, 6.78], [-1.24, 3.57, 8.81], [-1.24, 2.14, 10.83], [-6.19, -3.57, 12.85], [-1.24, 3.57, 14.87], [-1.24, 2.14, 16.9], [-7.43, -1.43, 6.78], [-2.48, 5.72, 8.81], [-2.48, 4.29, 10.83], [-7.43, -1.43, 12.85], [-2.48, 5.72, 14.87], [-2.48, 4.29, 16.9], [-2.48, 7.15, 6.78], [-1.24, -0.71, 8.81], [-3.71, 6.43, 10.83], [-2.48, 7.15, 12.85], [-1.24, -0.71, 14.87], [-3.71, 6.43, 16.9], [-8.09, 1.09, 29.06], [-5.61, 1.8, 27.43], [-6.23, -0.71, 24.85], [-8.07, 1.08, 23.19], [-4.56, -2.76, 20.78], [-6.21, -0.71, 19.12], [-6.85, -3.2, 29.06], [-4.37, -2.49, 27.43], [-4.99, -5.0, 24.85], [-6.86, -3.2, 23.19], [-5.27, 1.77, 20.77], [-7.48, 3.17, 19.13], [-4.99, 4.3, 29.06], [-2.52, 5.02, 27.43], [-3.13, 2.51, 24.85], [-4.99, 4.29, 23.16], [-1.27, 0.71, 20.99], [-2.77, 2.71, 19.14], [-3.75, 0.01, 29.06], [-1.28, 0.73, 27.43], [-1.89, -1.78, 24.85], [-3.76, -0.02, 23.19], [-2.63, 5.32, 20.77], [-2.24, -1.58, 19.13]], "relaxed_positions_A": [[-3.71, -3.57, 6.78], [-4.95, -2.86, 8.81], [-4.95, -4.29, 10.83], [-3.71, -3.58, 12.84], [-4.94, -2.86, 14.87], [-4.94, -4.27, 16.8], [-4.95, -1.43, 6.78], [-6.19, -0.71, 8.81], [-6.19, -2.14, 10.83], [-4.95, -1.43, 12.84], [-6.18, -0.72, 14.87], [-6.18, -2.16, 16.84], [-6.19, 0.71, 6.78], [-7.43, 1.43, 8.81], [-7.43, 0.0, 10.83], [-6.19, 0.71, 12.84], [-7.42, 1.43, 14.88], [-7.43, -0.01, 16.83], [-2.48, -1.43, 6.78], [-3.71, -0.71, 8.81], [-3.71, -2.14, 10.83], [-2.48, -1.43, 12.84], [-3.7, -0.72, 14.88], [-3.71, -2.16, 16.84], [-3.71, 0.71, 6.78], [-4.95, 1.43, 8.81], [-4.95, 0.0, 10.83], [-3.71, 0.71, 12.84], [-4.95, 1.42, 14.87], [-4.94, 0.0, 16.83], [-4.95, 2.86, 6.78], [-6.19, 3.57, 8.81], [-6.19, 2.14, 10.83], [-4.95, 2.86, 12.84], [-6.18, 3.57, 14.87], [-6.18, 2.13, 16.84], [-1.24, 0.71, 6.78], [-2.48, 1.43, 8.81], [-2.48, 0.0, 10.83], [-1.24, 0.71, 12.84], [-2.46, 1.42, 14.87], [-2.47, -0.01, 16.85], [-2.48, 2.86, 6.78], [-3.71, 3.57, 8.81], [-3.71, 2.14, 10.83], [-2.47, 2.86, 12.84], [-3.71, 3.57, 14.87], [-3.72, 2.12, 16.8], [-3.71, 5.0, 6.78], [-4.95, 5.72, 8.81], [-4.95, 4.29, 10.83], [-3.71, 5.0, 12.84], [-4.95, 5.71, 14.87], [-4.94, 4.28, 16.83], [-7.43, 2.86, 6.78], [-6.19, -5.0, 8.81], [0.0, 0.0, 10.83], [-7.43, 2.86, 12.84], [-6.19, -5.01, 14.88], [0.01, -0.01, 16.85], [-6.19, -3.57, 6.78], [-1.24, 3.57, 8.81], [-1.24, 2.14, 10.83], [-6.19, -3.58, 12.84], [-1.23, 3.56, 14.88], [-1.22, 2.14, 16.85], [-7.43, -1.43, 6.78], [-2.48, 5.72, 8.81], [-2.48, 4.29, 10.83], [-7.43, -1.43, 12.84], [-2.46, 5.71, 14.87], [-2.47, 4.28, 16.84], [-2.48, 7.15, 6.78], [-1.24, -0.71, 8.81], [-3.71, 6.43, 10.83], [-2.48, 7.15, 12.84], [-1.22, -0.72, 14.88], [-3.68, 6.41, 16.8], [-8.09, 1.1, 29.15], [-5.61, 1.82, 27.52], [-6.23, -0.7, 24.94], [-8.07, 1.07, 23.27], [-4.47, -2.65, 20.92], [-6.2, -0.72, 19.25], [-6.85, -3.19, 29.15], [-4.37, -2.47, 27.52], [-4.99, -4.99, 24.94], [-6.88, -3.22, 23.26], [-5.38, 1.8, 20.92], [-7.45, 3.32, 19.23], [-4.99, 4.32, 29.15], [-2.51, 5.03, 27.52], [-3.13, 2.52, 24.94], [-4.99, 4.27, 23.25], [-1.27, 0.74, 21.01], [-2.92, 2.65, 19.23], [-3.75, 0.03, 29.15], [-1.28, 0.74, 27.52], [-1.89, -1.77, 24.94], [-3.76, -0.05, 23.25], [-2.57, 5.23, 20.92], [-2.1, -1.68, 19.23]], "largest_force_eV_per_A": 0.07}, "run_times": ["structure search with the learned potential PET-MAD and D3 (102 atoms): 106 s on 16 vCPUs (AMD EPYC).", "r²SCAN+rVV10 relaxation of a slab in our DFT code, 3 runs (24 to 102 atoms): 24 to 487 s each on 16 vCPUs (AMD EPYC).", "r²SCAN+rVV10 single point of a slab in our DFT code (102 atoms): 716 s on 60 vCPUs (Intel Xeon).", "r²SCAN+rVV10 single point of a slab in our DFT code, 2 runs (24 to 78 atoms): 24 to 164 s each on 16 vCPUs (AMD EPYC, Intel Xeon).", "r²SCAN+rVV10 single point of a slab in our DFT code, with no result as it stopped with an error, 2 runs: 438 to 591 s each on 16 vCPUs (AMD EPYC, Intel Xeon)."]}